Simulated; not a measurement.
{"formula": "CaHgTi2O6", "space_group": "C2/c", "property": "relaxed structure and formation energy", "method": {"name": "r²SCAN", "program": "dft", "known_error": "On oxides and halides in our tests, it missed measured formation enthalpies by 0.07 eV per atom and volumes by 1% on average. Its competing phases and elements may have used any of our builds. Put on one zero, their energies agreed within 0.13 meV per atom in nine of ten, but about one magnetic run in fifty ended in another state."}, "notes": ["A learned potential took the relaxation's first steps, and DFT finished it. No distortion of lower symmetry was looked for, except any that an order of spins or orbitals brings, so the crystal may be unstable against one.", "The values with spin–orbit coupling rest on a further run, with no atom moved. All the others leave it out.", "The hull is built from a list of measured and predicted phases of these elements, in the same method. Most of those were relaxed by a learned potential and then loosely by DFT, which in a few left the potential's cell as it was.", "In our tests the cohesive energies of 22 transition metals missed by 0.4 eV per atom on average, and a compound carries its elements' errors in proportion.", "A label such as O1 counts that element's sites, in the structure's order.", "Our list of phases has no other structure of this formula, so none was compared.", "In a wide-gap oxide of Ti, V, Nb, Ta, Mo or W, the gap in r²SCAN is typically 0 to 15% below the measured edge of absorption, by our tests."], "values": {"formation_energy_eV_per_atom": -2.753, "energy_above_hull_meV_per_atom": 55, "cohesive_energy_eV_per_atom": 5.65, "band_gap_eV": 3.53, "gap_is_direct": false, "least_direct_gap_eV": 3.63, "density_g_per_cm3": 4.99, "volume_Å3_per_atom": 14.39, "magnetic_order": "none", "formation_energy_with_spin_orbit_eV_per_atom": -2.753, "band_gap_with_spin_orbit_eV": 3.51, "least_direct_gap_with_spin_orbit_eV": 3.61, "dimensions_of_bonding": 3, "is_polar": false, "nearest_neighbours_Å": {"Ti–O": 1.77, "Hg–O": 2.05, "Ca–O": 2.36}, "neighbours": {"Ca": "6 O (2 at 2.36, 2 at 2.37 and 2 at 2.42 Å) [CaO₆ octahedron, angles 77 to 110°]", "Hg": "4 O (2 at 2.05 and 2 at 2.54 Å, the nearest two 174° apart) [HgO₄, with angles of 81, 83, 102 and 174°]", "Ti": "5 O (4 at 1.77 to 1.88 and 1 at 2.34 Å) [distorted TiO₅ trigonal bipyramid]", "O1": "1 Ti at 1.84 Å, 1 Hg at 2.05 Å (Ti–O–Hg 110°) and 1 Ca at 2.42 Å", "O2": "3 Ti (1 at 1.87, 1 at 1.88 and 1 at 2.34 Å, the nearest two 140° apart)", "O3": "1 Ti at 1.77 Å, 2 Ca at 2.36 and 2.37 Å and 1 Hg at 2.54 Å"}, "shortest_distances_of_other_pairs_Å": {"Hg–Ti": 3.18, "Ti–Ti": 3.25, "Ca–Hg": 3.54, "Ca–Ti": 3.62, "Ca–Ca": 3.69}, "lowest_mixture_of_other_formulas": [{"formula": "CaTi2O5", "space_group": "Pbam", "share_of_atoms": 0.8, "formation_energy_eV_per_atom": -3.408, "structure_is_by_analogy": true}, {"formula": "HgO", "space_group": "Pnma", "share_of_atoms": 0.2, "formation_energy_eV_per_atom": -0.403, "structure_is_from": "the Materials Project"}], "energy_above_that_mixture_meV_per_atom": 55}, "structure": {"cell": {"a": 9.544, "b": 10.654, "c": 6.253, "beta": 115.11}, "sites": [["Ca", "4e", 0, 0.092, 0.25], ["Hg", "4e", 0, 0.7527, 0.25], ["Ti", "8f", 0.1544, 0.4235, 0.2013], ["O", "8f", 0.1131, 0.2581, 0.1102], ["O", "8f", 0.1129, 0.4554, 0.4624], ["O", "8f", 0.1411, 0.0665, 0.662]], "relaxed_in": "r²SCAN", "before_relaxation": {"source": "a calculated one from the Alexandria database", "space_group": "C2/c", "cell": {"a": 9.725, "b": 10.804, "c": 6.303, "beta": 114.94}, "sites": [["Ca", "4e", 0, 0.0916, 0.25], ["Hg", "4e", 0, 0.754, 0.25], ["Ti", "8f", 0.1558, 0.4234, 0.2027], ["O", "8f", 0.1118, 0.259, 0.1137], ["O", "8f", 0.1141, 0.4587, 0.4616], ["O", "8f", 0.1414, 0.0667, 0.661]]}}, "notes_on_the_results": {"notes": ["Through its 6 O, Ca shares edges with 2 Ca and 3 Hg, and corners with 6 Ti. Through its 4 O, Hg shares edges with 3 Ca, and corners with 4 Ti. Through its 5 O, Ti shares edges with 2 Ti, and corners with 3 Ca, 2 Hg and 2 Ti (Ti–O–Ti 140°).", "The formation energy is relative to fcc Ca, solid Hg, ω-Ti (lower in r²SCAN than its usual form) and O₂ molecules.", "No moments survive from a start with parallel spins.", "The band gap is indirect, from the zone-boundary point k = (0.5, 0.5, 0) to Γ. The least direct gap lies at Γ. Here k is in the reciprocal axes of the conventional cell."]}, "run_times": {"relaxation_and_ground_state": ["The learned potential PET-MAD, first guess at the structure, which DFT may not use (20 atoms): 14 s on 4 vCPUs (AMD EPYC).", "r²SCAN single point, 2 runs (20 atoms): 11 s (24 k-points) and 25 s (36 k-points, spin-polarised) on 4 vCPUs (Intel Xeon).", "r²SCAN single point (20 atoms, 144 k-points): 13 s on 16 vCPUs (Intel Xeon).", "r²SCAN relaxation (20 atoms, 36 k-points, 7 steps): 10 s on 16 vCPUs (Intel Xeon).", "r²SCAN single point with band energies, 2 runs (20 atoms, 36 k-points): 11 s (bands at 28 k-points) and 18 s (bands at 89 k-points) on 16 vCPUs (Intel Xeon).", "r²SCAN+SOC single point with band energies (20 atoms, 24 k-points, bands at 13 k-points): 16 s on 16 vCPUs (Intel Xeon).", "Together these used 21 vCPU-minutes."]}}